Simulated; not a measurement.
{"material": "amorphous SiO₂/largely crystalline HfO₂ with an oxide layer of 75% Ba and 25% Cs", "family": "dipole layers between amorphous silica and largely crystalline hafnia", "design": {"dopant": "Ba", "codopant": "Cs", "share": 25}, "added_cations_1e14_per_cm2": {"Ba": 5.44, "Cs": 1.81}, "method": "Learned potentials made this structure. NEP89 quenched the two films, and PET-MAD relaxed them, and then, with every mass set to 25 u, melted the middle of the stack at 5000 K, held it at 3200 K for 4.5 ps, cooled it to 1400 K in 9 ps and then to 100 K, and relaxed it. r²SCAN at 500 eV (PAW, Γ point, dipole correction) then relaxed it for up to 12 steps, towards 0.12 eV/Å. Atoms tagged 0 stayed where the potentials put them, and those tagged 2 moved as one body. The undoped stacks' and crystalline oxides' values were calculated beforehand in the DFT code, with the same PAW files. A threshold shift is the vacuum step of a blank, which is the same stack with a layer of HfO₂, less this stack's.", "check_against_measurements": "This method missed its check: for six elements, differences between mean shifts were 0.32 V off, where 0.25 was allowed and predicting no change gives 0.44. That supports a large change's direction, and not its size. The other quantities are unchecked. No measured shift was compared for Ba. No measured shift was compared for Cs.", "limits": "There is no silicon channel, gate metal or fixed charge, and the layer was put at the interface by hand. The potentials have no explicit long-range electrostatics. PET-MAD's energies favour large dipoles more than r²SCAN's do, so it probably exaggerates differences between layers. The slab's free faces can set its gap. The melt's height is fixed by an assumed volume for each oxide, which the added thickness mostly repeats.", "note": "This is one small glass. Its step scatters from glass to glass by 0.6 to 1.2 V, depending on the layer, so only the mean of many is a prediction. A state's shares are as the DFT code divides it among the atoms, and another division would give other shares.", "zero_of_the_shifts": "The blank only adds HfO₂ to HfO₂, which should shift nothing, yet its vacuum step lies 0.26 ± 0.05 V from that of the stack with no layer, for an unknown cause. So the zero of these shifts is unsure by about that much, and those from the blank were mostly more negative than the measured ones.", "threshold_shift_of_all_cells_V": {"mean": -1.542, "standard_error": 0.089, "cells": 127, "mean_from_the_stack_with_no_layer": -1.273}, "r2SCAN": {"vacuum_step_hafnia_less_silica_eV": 0.594, "slab_gap_eV": 2.66, "highest_filled_state_shares": {"O": 0.94, "Si": 0.0, "Hf": 0.05, "Ba": 0.01, "Cs": 0.01}, "lowest_empty_state_shares": {"O": 0.58, "Si": 0.39, "Hf": 0.0, "Ba": 0.02, "Cs": 0.0}, "threshold_shift_V": -1.361, "largest_force_left_eV_per_angstrom": 0.113, "dopants": {"Ba": {"effective_coordination_number": 5.44, "oxygen_bond_angstrom": 2.684, "share_of_its_oxygens_on_Si": 0.52, "share_of_its_oxygens_on_Hf": 0.55}, "Cs": {"effective_coordination_number": 5.12, "oxygen_bond_angstrom": 3.087, "share_of_its_oxygens_on_Si": 0.5, "share_of_its_oxygens_on_Hf": 0.6}}, "Si_O_Si_bridges": 41, "oxygens_on_one_Si": 13, "O_O_bonds": 0}, "structure_from_the_learned_potentials": {"cell_angstrom": [10.5, 10.5, 30.0], "elements": "O Si Si O O Si Si O O Si O O O O O O Si Si O O O O O Si O O O O O Si O O Si Si Si O O O O O Si O Si O O Si O Si O O O O O O Si Si Si O Si O Si O O O O O Si Si Si O O O O O Hf O O O O O Hf O Hf O Hf O O O O Hf O O O O O Hf O Hf Hf O Hf O O Hf Hf O O O O Hf O O Hf O O Hf Hf O Hf Hf O Hf Hf O O O Hf O O O O Hf O Hf O O Hf Hf O O O O O O O Ba O Ba Ba O Ba Ba Cs O O Ba Cs O O", "tags": "100010010110110111110011000011111010011100101100100110011100101100100111222212212121221211222221122221211212112212211212111111212112211222111111111111111111111", "positions_angstrom": [[9.919, 0.358, 12.07], [0.858, 0.258, 6.589], [0.683, 7.931, 6.241], [0.767, 7.976, 7.871], [6.837, 2.665, 13.036], [5.648, 7.048, 6.496], [1.409, 3.101, 6.654], [5.057, 5.66, 13.064], [6.904, 7.275, 5.443], [3.341, 0.682, 11.53], [10.076, 9.19, 17.256], [8.52, 2.298, 8.116], [4.436, 10.369, 10.657], [6.051, 1.634, 9.73], [2.857, 6.079, 7.961], [2.458, 9.97, 12.182], [9.768, 0.793, 10.53], [6.761, 1.077, 13.546], [1.381, 7.617, 12.673], [1.826, 8.569, 10.107], [10.346, 3.455, 6.396], [1.143, 9.414, 5.707], [3.845, 1.695, 12.63], [2.322, 8.378, 11.668], [4.306, 6.373, 5.84], [8.108, 4.556, 6.895], [7.948, 8.412, 7.528], [8.141, 2.042, 5.643], [6.542, 0.284, 12.103], [7.438, 2.412, 9.329], [8.293, 6.842, 12.17], [0.185, 2.132, 10.259], [5.126, 7.0, 12.135], [8.178, 8.204, 5.907], [6.005, 0.187, 10.573], [1.36, 10.481, 8.112], [1.685, 6.778, 5.713], [2.683, 1.672, 10.376], [6.584, 9.533, 9.565], [1.876, 9.387, 16.045], [8.206, 0.493, 6.197], [6.148, 6.028, 7.644], [8.074, 3.723, 12.882], [6.993, 0.261, 7.292], [9.461, 2.864, 12.878], [1.01, 10.013, 17.24], [1.627, 2.932, 8.241], [8.802, 3.104, 6.72], [10.082, 9.937, 9.683], [5.395, 8.51, 7.225], [6.852, 3.969, 9.146], [6.049, 6.454, 10.834], [4.264, 4.005, 8.923], [9.749, 0.4, 6.711], [2.838, 5.842, 6.367], [1.6, 2.689, 9.838], [7.657, 6.047, 10.944], [7.78, 4.434, 11.439], [6.639, 9.308, 7.96], [1.596, 1.596, 6.021], [9.735, 1.329, 13.393], [2.412, 4.269, 6.081], [3.746, 7.576, 11.514], [8.321, 1.523, 10.406], [9.667, 7.594, 5.718], [8.064, 9.692, 5.202], [2.96, 4.788, 8.947], [0.899, 9.18, 8.962], [7.376, 5.182, 8.212], [8.193, 6.044, 9.368], [0.466, 1.106, 14.317], [1.957, 4.327, 10.181], [4.588, 6.592, 22.987], [4.258, 8.342, 24.798], [3.11, 10.092, 24.372], [7.067, 4.842, 24.751], [8.274, 4.565, 20.25], [9.511, 8.345, 24.795], [7.11, 10.095, 22.792], [0.93, 1.133, 17.103], [0.446, 1.342, 23.265], [0.354, 3.329, 18.836], [5.703, 4.841, 23.273], [8.291, 1.624, 20.405], [3.113, 3.092, 24.369], [1.815, 4.847, 24.748], [3.026, 1.566, 20.668], [7.116, 6.586, 22.79], [5.945, 2.797, 18.899], [7.421, 10.414, 20.698], [4.586, 3.092, 22.978], [4.584, 10.095, 22.987], [9.837, 6.596, 22.982], [1.813, 1.342, 24.738], [9.51, 4.847, 24.798], [2.086, 10.231, 20.7], [6.551, 8.641, 17.276], [8.366, 6.592, 24.375], [5.701, 1.344, 23.276], [9.508, 1.338, 24.793], [8.364, 3.093, 24.38], [1.401, 9.744, 18.83], [1.86, 3.096, 22.785], [1.462, 2.985, 20.624], [7.455, 6.852, 17.027], [7.116, 3.093, 22.793], [3.917, 9.804, 19.952], [9.836, 3.096, 22.989], [0.611, 1.219, 21.134], [2.027, 2.781, 17.616], [9.83, 10.092, 22.977], [7.069, 8.342, 24.743], [9.966, 5.163, 19.217], [1.86, 10.089, 22.784], [1.865, 6.592, 22.785], [6.972, 3.103, 20.59], [7.24, 6.371, 20.677], [4.255, 1.347, 24.797], [7.117, 6.589, 14.007], [3.112, 6.591, 24.373], [2.844, 3.681, 19.266], [4.594, 1.28, 19.427], [5.4, 8.484, 18.972], [8.27, 7.57, 15.223], [0.628, 4.755, 21.11], [6.199, 0.007, 19.063], [0.451, 4.846, 23.27], [5.928, 8.004, 13.102], [1.817, 8.344, 24.742], [3.878, 7.497, 18.482], [0.787, 6.61, 18.792], [8.364, 10.092, 24.374], [7.066, 1.346, 24.752], [10.333, 8.316, 19.337], [6.192, 8.27, 20.97], [4.257, 4.838, 24.792], [0.45, 8.346, 23.267], [5.698, 8.343, 23.273], [0.825, 8.566, 21.08], [5.806, 1.385, 21.213], [5.857, 4.874, 21.185], [8.882, 5.611, 17.603], [8.7, 9.476, 19.579], [2.694, 3.668, 16.049], [6.243, 5.927, 15.797], [3.058, 0.861, 14.958], [9.099, 6.919, 20.179], [4.953, 3.697, 11.399], [7.996, 0.243, 17.192], [8.078, 4.773, 14.056], [10.345, 8.811, 14.27], [5.349, 3.523, 16.468], [3.378, 6.964, 15.851], [6.462, 6.606, 18.87], [8.324, 0.76, 14.06], [2.984, 6.168, 20.336], [1.193, 4.719, 13.583], [5.833, 1.006, 14.822], [3.676, 1.554, 17.646]]}, "structure_after_r2SCAN": {"cell_angstrom": [10.5, 10.5, 30.0], "elements": "O Si Si O O Si Si O O Si O O O O O O Si Si O O O O O Si O O O O O Si O O Si Si Si O O O O O Si O Si O O Si O Si O O O O O O Si Si Si O Si O Si O O O O O Si Si Si O O O O O Hf O O O O O Hf O Hf O Hf O O O O Hf O O O O O Hf O Hf Hf O Hf O O Hf Hf O O O O Hf O O Hf O O Hf Hf O Hf Hf O Hf Hf O O O Hf O O O O Hf O Hf O O Hf Hf O O O O O O O Ba O Ba Ba O Ba Ba Cs O O Ba Cs O O", "tags": "100010010110110111110011000011111010011100101100100110011100101100100111222212212121221211222221122221211212112212211212111111212112211222111111111111111111111", "positions_angstrom": [[10.091, 0.515, 12.039], [0.858, 0.258, 6.589], [0.683, 7.931, 6.241], [0.767, 7.976, 7.871], [6.922, 2.715, 12.908], [5.648, 7.048, 6.496], [1.409, 3.101, 6.654], [5.209, 5.778, 13.083], [6.904, 7.275, 5.443], [3.345, 0.711, 11.498], [10.531, 9.631, 17.222], [8.52, 2.298, 8.116], [4.41, 10.414, 10.573], [6.038, 1.66, 9.708], [2.857, 6.079, 7.961], [2.497, 9.994, 12.18], [9.784, 0.832, 10.496], [6.848, 1.145, 13.467], [1.464, 7.637, 12.695], [1.841, 8.58, 10.106], [10.346, 3.455, 6.396], [1.143, 9.414, 5.707], [3.962, 1.726, 12.532], [2.378, 8.399, 11.67], [4.306, 6.373, 5.84], [8.108, 4.556, 6.895], [7.948, 8.412, 7.528], [8.141, 2.042, 5.643], [6.548, 0.302, 12.067], [7.436, 2.414, 9.335], [8.408, 6.914, 12.078], [0.086, 2.215, 10.125], [5.23, 7.097, 12.137], [8.178, 8.204, 5.907], [5.986, 0.217, 10.549], [1.36, 10.481, 8.112], [1.685, 6.778, 5.713], [2.558, 1.695, 10.43], [6.575, 9.55, 9.554], [2.318, 9.814, 16.032], [8.206, 0.493, 6.197], [6.148, 6.028, 7.644], [8.116, 3.821, 12.832], [6.993, 0.261, 7.292], [9.539, 3.026, 12.863], [1.455, 10.468, 17.215], [1.627, 2.932, 8.241], [8.802, 3.104, 6.72], [10.086, 9.946, 9.684], [5.395, 8.51, 7.225], [6.852, 3.969, 9.146], [6.12, 6.55, 10.809], [4.266, 4.078, 9.015], [9.749, 0.4, 6.711], [2.838, 5.842, 6.367], [1.541, 2.746, 9.841], [7.715, 6.115, 10.894], [7.835, 4.52, 11.395], [6.639, 9.308, 7.96], [1.596, 1.596, 6.021], [9.83, 1.485, 13.35], [2.412, 4.269, 6.081], [3.837, 7.654, 11.515], [8.298, 1.486, 10.395], [9.667, 7.594, 5.718], [8.064, 9.692, 5.202], [2.954, 4.841, 9.0], [0.899, 9.18, 8.962], [7.376, 5.182, 8.212], [8.227, 6.06, 9.313], [0.522, 1.31, 14.34], [1.892, 4.378, 10.161], [5.096, 7.102, 22.932], [4.766, 8.851, 24.743], [3.618, 10.602, 24.317], [7.575, 5.352, 24.696], [8.737, 5.056, 20.132], [10.019, 8.855, 24.74], [7.618, 10.605, 22.737], [1.367, 1.587, 17.043], [0.954, 1.852, 23.21], [0.817, 3.804, 18.79], [6.211, 5.351, 23.218], [8.751, 2.114, 20.32], [3.621, 3.601, 24.314], [2.323, 5.357, 24.693], [3.509, 2.068, 20.566], [7.624, 7.096, 22.735], [6.415, 3.275, 18.827], [7.892, 10.91, 20.652], [5.094, 3.602, 22.924], [5.092, 10.605, 22.932], [10.345, 7.105, 22.927], [2.321, 1.852, 24.683], [10.018, 5.357, 24.743], [2.577, 10.732, 20.656], [7.177, 9.09, 17.206], [8.874, 7.102, 24.32], [6.209, 1.854, 23.222], [10.016, 1.848, 24.738], [8.872, 3.603, 24.325], [1.858, 10.247, 18.795], [2.368, 3.606, 22.73], [1.956, 3.5, 20.59], [7.895, 7.246, 16.948], [7.624, 3.602, 22.739], [4.402, 10.278, 19.892], [10.344, 3.606, 22.935], [1.111, 1.728, 21.077], [2.492, 3.224, 17.623], [10.338, 10.602, 22.922], [7.577, 8.852, 24.689], [10.447, 5.646, 19.154], [2.368, 10.599, 22.73], [2.373, 7.102, 22.73], [7.445, 3.604, 20.527], [7.721, 6.865, 20.63], [4.763, 1.856, 24.743], [7.345, 6.816, 13.947], [3.62, 7.101, 24.318], [3.304, 4.229, 19.207], [5.092, 1.738, 19.37], [5.922, 8.961, 18.869], [8.68, 7.719, 15.04], [1.107, 5.275, 21.036], [6.692, 0.476, 18.977], [0.959, 5.356, 23.216], [6.054, 8.133, 13.06], [2.325, 8.854, 24.687], [4.4, 8.005, 18.336], [1.259, 7.104, 18.69], [8.872, 10.601, 24.319], [7.574, 1.856, 24.698], [10.81, 8.792, 19.311], [6.684, 8.766, 20.887], [4.765, 5.348, 24.738], [0.958, 8.856, 23.212], [6.206, 8.853, 23.218], [1.337, 9.045, 21.022], [6.283, 1.88, 21.144], [6.356, 5.377, 21.125], [9.404, 6.033, 17.452], [9.188, 9.965, 19.565], [3.033, 4.102, 16.019], [6.558, 6.35, 15.811], [3.328, 1.318, 14.95], [9.584, 7.386, 20.104], [4.956, 3.817, 11.477], [8.527, 0.747, 17.2], [8.027, 4.85, 14.039], [10.776, 9.11, 14.361], [5.731, 3.942, 16.399], [3.645, 7.272, 15.803], [6.962, 7.08, 18.805], [8.42, 0.862, 13.946], [3.439, 6.723, 20.259], [0.518, 5.172, 14.678], [5.947, 1.132, 14.755], [4.151, 2.034, 17.594]]}, "run_times": ["melt and quench of 2 cells with the learned potential PET-MAD, 64 runs (159 atoms): 1,975 to 6,452 s each on 4 vCPUs (AMD EPYC, Intel Xeon).", "r²SCAN relaxation, 127 runs (159 atoms): 155 to 1,009 s each on 16 vCPUs (AMD EPYC, Intel Xeon).", "HSE06 single point, 4 runs (159 atoms): 439 to 896 s each on 16 vCPUs (AMD EPYC, Intel Xeon).", "r²SCAN relaxation (159 atoms): 468 s on 16 vCPUs (AMD EPYC)."]}